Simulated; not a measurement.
{"formula": "C6H10Cl4N2Pt", "space_group": "P2_1/c", "property": "refractive index and optical absorption", "method": {"name": "r²SCAN+rVV10 by independent particles, moved to HSE06's gap, without excitons, local fields, phonons or spin–orbit coupling", "program": "dft", "known_error": "In our tests on three crystals of molecules or rare-gas atoms the refractive index was 6 to 9% too high, partly because their relaxed cells are denser than the measured ones."}, "notes": ["If p, d or f levels of Pt form a band edge, spin–orbit coupling mixes them, which can brighten a weak or forbidden transition, though not one that parity forbids, and can shrink the spread between polarisations.", "If this gap lies between the filled and the empty d levels of Pt, excitations within that shell can absorb light far below it.", "The onsets rest on HSE06's gap, which is too narrow in such crystals, and leave out excitons, which lower a real edge and so take back much of that error, or reverse it. In our two tests, that gap lay 0.3 and 0.4 eV above the measured edge of absorption.", "The remaining notes are on the crystal's structure and ground state.", "In a crystal of molecules, the gap in r²SCAN+rVV10 was typically 35 to 45% narrower than by G₀W₀ in our tests."], "structure": {"cell": {"a": 5.959, "b": 8.776, "c": 11.675, "beta": 103.88}, "sites": [["N", "4e", 0.2687, 0.0354, 0.1303], ["H", "4e", 0.2085, 0.0117, 0.5278], ["H", "4e", 0.2444, 0.1307, 0.6525], ["H", "4e", 0.255, 0.6407, 0.2157], ["H", "4e", 0.4675, 0.6832, 0.1381], ["H", "4e", 0.4782, 0.1008, 0.5849], ["Pt", "2a", 0, 0, 0], ["C", "4e", 0.3303, 0.0476, 0.6085], ["C", "4e", 0.4016, 0.5932, 0.1864], ["C", "4e", 0.4183, 0.0608, 0.2101], ["Cl", "4e", 0.1427, 0.1678, 0.879], ["Cl", "4e", 0.188, 0.7984, 0.9324]], "relaxed_in": "r²SCAN+rVV10", "starting_structure": "a measured one from the Crystallography Open Database"}, "values": {"refractive_index_at_long_wavelengths": 1.81, "electronic_permittivity": 3.27, "refractive_index_at_589_nm": 1.86, "refractive_index_at_589_nm_by_polarisation": {"at 32° from a": 1.81, "along b": 1.87, "at 18° from c": 1.89}, "birefringence_at_long_wavelengths": 0.048, "birefringence_at_589_nm": 0.073, "abbe_number": 21, "onset_of_direct_absorption_at_1_per_μm_eV": 3.61, "onset_above_band_gap_eV": 0.09, "onset_of_direct_absorption_at_10_per_μm_eV": 4.23, "direct_absorption_at_589_nm_per_μm": 0, "efficiency_of_an_ideal_solar_cell_0.5_μm_thick_by_direct_absorption_percent": 0.8}, "ground_state": {"method": "r²SCAN+rVV10", "program": "dft", "energy_above_hull_meV_per_atom": 264, "magnetic_order": "none"}, "notes_on_the_results": {"notes": ["Every transition is moved up by 1.08 eV, which makes the least direct gap 3.53 eV, as in HSE06. That is also its band gap, to within 0.02 eV.", "The transition across r²SCAN+rVV10's least direct gap, at Γ, is forbidden or nearly so: its Kane energy 2|p|²/m is under 0.01 eV. The first transition at that point whose mean Kane energy is 1 eV or more lies 1.80 eV higher.", "Some polarisation reaches 1 per μm at 3.59 eV, and at 4.23 eV all of them do, a spread of 0.64 eV. The first polarisation lies nearly perpendicular to the ab plane and the last at 43° from a, 53° apart. In between, the strongest absorption falls back to 0.51 per μm, at 4.12 eV.", "Up to 11 eV, the mean ε₂, smoothed by 0.1 eV, has 9 peaks, of which the lowest in energy and the most prominent are 2.6 at 4.3 eV, 5.8 at 5.6 eV, 4.0 at 6.2 eV and 6.6 at 8.2 eV."]}, "run_times": {"this_property": ["HSE06 single point with band energies (46 atoms, 16 k-points, bands at 6 k-points): 34 s on 32 vCPUs (Intel Xeon).", "r²SCAN+rVV10 single point with independent-particle optics (46 atoms, 36 k-points, 230 bands, k·p interpolation between the k-points): 57 s on 16 vCPUs (Intel Xeon).", "r²SCAN+rVV10 single point with independent-particle optics (46 atoms, 36 k-points, 1 k-point for the optics, 74 empty bands): 30 s on 16 vCPUs (Intel Xeon).", "Together these used 41 vCPU-minutes."]}}